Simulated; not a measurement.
{"formula": "VCoRhZn", "space_group": "F-43m", "property": "orbital make-up of the electronic states", "method": {"name": "r²SCAN, with Löwdin's projections of the states", "program": "our DFT code", "known_error": "In our tests on 61 crystals, our DFT code and VASP agreed within 0.05 eV on a centre and 1 point on a share nine times in ten, but another choice of orbitals often changes a share by 10 to 60% of itself, and typically moves a centre by 0.1 eV, or by 0.3 for an early metal's d and 0.7 for a metal's p."}, "notes": ["Our DFT code projects the states on free atoms' orbitals, made orthogonal by Löwdin's method, and our own script averages over energy, so counts and shares are approximate.", "A shell's centre is the mean energy of the middle 80% of its filled states, over all its element's atoms, and its marks are the means around their 10% and 90% points. Its count includes its share of the bonds, so a formally empty shell has one too.", "In our tests against measurement (in arXiv:1505.05245 and arXiv:2007.11150), r²SCAN put the d states of Zn and Cd 1.6 to 3.2 eV too high.", "Energies are from the Fermi level, and states are counted down to −12 eV, or −17 for V 3d and Zn 3d. A shell may have gaps between its marks, so its centre is a mean and needn't be a level. Weight in a distant band can pull a mark far out, and the centre too.", "Densities of states are of both spins, and are converged to about 5%, except beside narrow peaks and in dips. Those at the Fermi level are averaged over about 0.1 eV, so beside a steep edge they take in its tail.", "The rest of the states lies in shells that aren't named, such as most elements' outer s, or in no orbital, as between the atoms. Most metals' empty p shells aren't projected on, so their neighbours' counts and shares take in part of that weight.", "The remaining notes are on the crystal's structure and ground state.", "r²SCAN puts the magnetic metals Cr, Fe and Co too low in energy beside many of their compounds, so one that has been made can seem unstable, most of all where that element is among its competing phases.", "r²SCAN can give a metal moments that are too large, or that the real one lacks, and can choose the wrong order."], "caution": "The crystal's structure or ground state is in some doubt; see the notes after the results.", "structure": {"cell": {"a": 5.87}, "sites": [["V", "4a", 0, 0, 0], ["Co", "4c", 0.25, 0.25, 0.25], ["Rh", "4d", 0.75, 0.75, 0.75], ["Zn", "4b", 0.5, 0.5, 0.5]], "relaxed_in": "r²SCAN", "starting_structure": "a calculated one from the Open Quantum Materials Database"}, "values": {"filled_shells": {"V 3d": {"electrons_per_atom": 3.9, "centre_eV": -2.45, "lower_mark_eV": -4.9, "upper_mark_eV": -0.6}, "Co 3d": {"electrons_per_atom": 7.8, "centre_eV": -2.42, "lower_mark_eV": -4.2, "upper_mark_eV": -1.0}, "Rh 4d": {"electrons_per_atom": 8.4, "centre_eV": -3.37, "lower_mark_eV": -5.5, "upper_mark_eV": -1.5}, "Zn 3d": {"electrons_per_atom": 9.9, "centre_eV": -7.37, "lower_mark_eV": -7.6, "upper_mark_eV": -6.5}}, "states_at_the_fermi_level_per_eV_per_atom": 0.43, "mean_states_per_eV_per_atom_in_ranges_from_the_fermi_level": {"−1.5 to 0 eV": 0.77, "−0.3 to 0 eV": 0.37, "0 to 0.3 eV": 0.68, "0 to 1.5 eV": 1.27}, "shares_at_the_fermi_level_percent": {"V 3d": 49, "Co 3d": 18, "Rh 4d": 18, "Zn 3d": 1, "the rest": 14}, "states_at_the_fermi_level_per_eV_per_atom_of_its_element": {"V 3d": 0.84, "Co 3d": 0.31, "Rh 4d": 0.31, "Zn 3d": 0.009}}, "ground_state": {"method": "r²SCAN", "program": "our DFT code", "energy_above_hull_meV_per_atom": 26, "magnetic_order": "antiferromagnetic"}, "notes_on_the_results": {"notes": ["Within 1.5 eV of the Fermi level the density of states, per eV and atom and averaged over about 0.1 eV, is highest (2.68) at +1.15 eV. It stays above half of that from +0.73 to +1.33 eV. Within 1.5 eV of the Fermi level it is lowest (0.31) at +0.45 eV.", "The remaining notes are on the crystal's structure and ground state.", "In its magnetic order, a distortion strains the crystal by up to 0.3%, which is averaged out in the structure that is given."]}, "run_times": {"this_property": ["Our DFT code, r²SCAN single point with density of states (8 atoms, 486 k-points, 2,816-point k-mesh for the density of states, spin-polarised): 32 s on 16 vCPUs (AMD EPYC)."]}}